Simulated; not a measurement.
{"subject": "Segregation of Al in place of Si to the coincidence interface of C54 TiSi2(001) with Ta-terminated WC-type TaN(0001)", "series": ["Guests in place of Si at the coincidence interface of C54 TiSi2(001) with Ta-terminated WC-type TaN(0001), in which the guest changes", "Al in place of Si at the interfaces of TiSi2 (C54), in which the other material or the faces that meet changes"], "method": "Plane-wave PAW r²SCAN, at a cutoff of 510 eV, with no spin–orbit coupling, zero-point energy or entropy. The periodic cell has 259 sites and one guest for every 1.38 nm² of the interface, 12.6 Å from its images. Its size is fixed, and its second interface, whose atoms are held, is 13.0 Å away across the TiSi2. The learned potential PET-MAD proposed forms at the interface from 112 starts. r²SCAN relaxed 17 of those forms, mostly the likeliest to be lowest. The perfect crystal, in a cell of 96 sites, was searched likewise. Throughout, the perfect crystal included, the guest replaces one Si atom. It may prefer another sort of site, which isn't compared here. A guest beside a vacancy wasn't tried, and a large one may lie lower there. Nor was it tried on the sites of the TaN or inside that, where it may lie lower. Relaxations ran to 0.015 eV/Å, looser than the program's default, on 4 k-points with a Gaussian smearing of 0.25 eV. Each energy is a single point on 19 k-points, at a smearing of 0.15 eV, with a search for lower electronic states, extrapolated to no smearing. In those the program solves a few k-points and interpolates to the rest, which isn't its default, and the search's trials take a coarser mesh. The other cells' meshes are about as dense. The other methods are such single points on r²SCAN's lowest structures, scaled to their own volume of TiSi2: PBEsol (480 eV, lengths × 0.996) and RPBE (480 eV, lengths × 1.0114). Neighbours are an element's atoms up to 1.25 times as far as its nearest. A Bader charge is left out where the program warned that the basins are ill-defined. A segregation energy is a form's energy less that of the guest's lowest form in the perfect crystal, so a negative one means that the interface binds it. Whether the guest would dissolve or precipitate isn't tested.", "known_errors": "In our tests on 6 cases at interfaces, twice the area moved the lowest segregation energy by 0.04 eV on average (8% of the mean size, and at most 0.11 eV), and the change in the work of separation by 0.07 eV on average (8% of the mean size, and at most 0.18 eV). Harder searches on other potentials found a form over 0.05 eV lower, in the bulk or at the interface, in none of 20 random cases, and on the faces in 4 of 20. None of those tests had a compound wire or SiO2. ", "lab_check": "Too few measurements could be compared to pass or fail our segregation energies at interfaces. Against the only one, a loosely measured enthalpy at Al's interface with Al₂O₃, r²SCAN bound the guest too weakly, by 57% of the measured size.", "clean_interface": {"method": "r²SCAN", "surface_cells_of_wire_and_partner": [7, 19], "angle_between_their_shortest_lattice_vectors_deg": 4.2, "wire_strain_percent": 0, "partner_principal_strains_percent": [-1.2, -1.8], "wire_thickness_A": 13.0, "partner_thickness_A": 11.1, "wire_atoms_in_a_full_layer": 21, "wire_atoms_added_at_the_interface": 0, "wires_outer_layers": [{"atoms": 21, "spacing_from_the_partners_first_layer_A": 2.35}], "pairs_across_the_interface": {"Si-N": {"shortest_A": 3.7}, "Si-Ta": {"shortest_A": 2.55, "within_3.37_A": {"pairs_per_nm2": 26.2, "mean_A": 2.8}}, "Ti-N": {"shortest_A": 3.95}, "Ti-Ta": {"shortest_A": 2.62, "within_3.96_A": {"pairs_per_nm2": 21.8, "mean_A": 3.23}}}, "work_of_separation_J_m2": 4.22, "work_of_parting_one_layer_within_the_wire_J_m2": 2.88, "found_by": "learned potentials' searches over translations and the number of the wire's formula units, with the lowest forms relaxed in r²SCAN. The orientation and termination were chosen, and the interface was kept sharp."}, "doubts": ["Some of these results are doubtful; see the notes after them."], "in_the_perfect_crystal": [{"form": "in place of Si", "r²SCAN": {"site_without_the_guest": {"neighbours": "5 Si at a mean 2.66 Å and 5 Ti at a mean 2.67 Å", "Voronoi_volume_A3": 13.9}, "guest_to_neighbours_A": {"Si": [2.55, 2.55, 2.71, 2.73, 2.74, 3.14, 3.14, 3.16, 3.17], "Ti": [2.6, 2.61, 2.79, 2.79, 2.81]}, "guest_Voronoi_volume_A3": 14.2, "largest_move_of_the_host_A": 0.07, "guest_Bader_charge_e": 0.98}}], "at_the_interface": [{"form": "in place of Si, 1.1 Å from the plane (the roomiest site)", "such_places_per_nm2": 0.73, "r²SCAN": {"site_without_the_guest": {"neighbours": "3 Si at a mean 2.73 Å, 4 Ti at a mean 2.75 Å and 3 Ta at a mean 2.81 Å", "Voronoi_volume_A3": 15.4}, "guest_to_neighbours_A": {"Si": [2.52, 2.73, 2.93, 3.01, 3.12], "Ti": [2.61, 2.76, 2.92, 2.94], "Ta": [2.63, 2.94, 3.06]}, "guest_Voronoi_volume_A3": 15.9, "largest_move_of_the_host_A": 0.14, "guest_Bader_charge_e": 0.86, "segregation_energy_eV": -0.28}}, {"form": "in place of Si, 1.0 Å from the plane", "such_places_per_nm2": 0.73, "r²SCAN": {"site_without_the_guest": {"neighbours": "4 Si at a mean 2.73 Å, 4 Ti at a mean 2.76 Å and 3 Ta at a mean 2.81 Å", "Voronoi_volume_A3": 15.2}, "guest_to_neighbours_A": {"Si": [2.54, 2.62, 2.67, 2.84], "Ti": [2.67, 2.74, 2.8, 2.99], "Ta": [2.7, 2.79, 3.22]}, "guest_Voronoi_volume_A3": 15.3, "largest_move_of_the_host_A": 0.08, "segregation_energy_eV": -0.25}}, {"form": "in place of Si, 1.2 Å from the plane", "such_places_per_nm2": 0.73, "r²SCAN": {"site_without_the_guest": {"neighbours": "5 Si at a mean 2.75 Å, 4 Ti at a mean 2.79 Å and 2 Ta at a mean 2.79 Å", "Voronoi_volume_A3": 15.0}, "guest_to_neighbours_A": {"Si": [2.55, 2.6, 2.64, 2.68, 3.06], "Ti": [2.63, 2.69, 2.87, 3.19], "Ta": [2.63, 2.99]}, "guest_Voronoi_volume_A3": 15.2, "largest_move_of_the_host_A": 0.17, "guest_Bader_charge_e": 1.13, "segregation_energy_eV": -0.25}}, {"form": "in place of Si, 1.1 Å from the plane", "such_places_per_nm2": 0.73, "r²SCAN": {"site_without_the_guest": {"neighbours": "4 Si at a mean 2.67 Å, 2 Ta at a mean 2.68 Å and 4 Ti at a mean 2.74 Å", "Voronoi_volume_A3": 14.7}, "guest_to_neighbours_A": {"Si": [2.52, 2.65, 2.66, 2.67], "Ta": [2.63, 2.86, 3.27], "Ti": [2.64, 2.73, 2.77, 3.04]}, "guest_Voronoi_volume_A3": 14.9, "largest_move_of_the_host_A": 0.09, "guest_Bader_charge_e": 1.11, "segregation_energy_eV": -0.24}}, {"form": "in place of Si, 1.1 Å from the plane", "such_places_per_nm2": 0.73, "r²SCAN": {"site_without_the_guest": {"neighbours": "4 Si at a mean 2.68 Å, 2 Ta at a mean 2.67 Å and 4 Ti at a mean 2.74 Å", "Voronoi_volume_A3": 14.7}, "guest_to_neighbours_A": {"Si": [2.52, 2.66, 2.67, 2.68], "Ta": [2.63, 2.86], "Ti": [2.65, 2.72, 2.76, 3.02]}, "guest_Voronoi_volume_A3": 15.0, "largest_move_of_the_host_A": 0.1, "guest_Bader_charge_e": 1.09, "segregation_energy_eV": -0.24}}, {"form": "in place of Si, 1.0 Å from the plane", "such_places_per_nm2": 0.73, "r²SCAN": {"site_without_the_guest": {"neighbours": "3 Si at a mean 2.70 Å, 4 Ti at a mean 2.77 Å and 3 Ta at a mean 2.78 Å", "Voronoi_volume_A3": 15.4}, "guest_to_neighbours_A": {"Si": [2.51, 2.77, 2.81, 3.05], "Ti": [2.61, 2.77, 2.9, 2.99], "Ta": [2.63, 2.98, 2.99]}, "guest_Voronoi_volume_A3": 15.8, "largest_move_of_the_host_A": 0.17, "guest_Bader_charge_e": 0.88, "segregation_energy_eV": -0.24}}, {"form": "in place of Si, 3.4 Å from the plane (the tightest site)", "such_places_per_nm2": 0.73, "r²SCAN": {"site_without_the_guest": {"neighbours": "5 Si at a mean 2.59 Å and 5 Ti at a mean 2.68 Å", "Voronoi_volume_A3": 13.6}, "guest_to_neighbours_A": {"Si": [2.42, 2.49, 2.64, 2.71, 2.72], "Ti": [2.58, 2.62, 2.78, 2.81, 2.85]}, "guest_Voronoi_volume_A3": 13.9, "largest_move_of_the_host_A": 0.07, "guest_Bader_charge_e": 1.24, "segregation_energy_eV": 0.07}}], "lowest_form": {"segregation_energy_eV": {"r²SCAN": -0.28, "PBEsol": -0.27, "RPBE": -0.25}, "agreement": "The methods agree on the sign. In r²SCAN, PBEsol and RPBE the interface binds the guest. They span 0.03 eV, or 11% of the largest."}, "cohesion": {"method": "The cell is parted between its two materials by 13 Å of vacuum, with a dipole correction, and relaxed. The change in the work of separation is the guest's energy on the faces less that in its lowest form at the interface (Rice and Wang's measure), so a positive one strengthens it and a negative one embrittles it. This is ideal brittle parting, with no plasticity, and it matters only as far as the guest gathers there. r²SCAN relaxed 11 of the potential's forms on the faces. The two materials stay joined at the cell's second interface.", "lab_check": "This sort missed its lab check, of the sign of a guest's effect on adhesion. With the guest in the lowest form that counted on either face, r²SCAN (in some cases r²SCAN+rVV10) had the right sign in 12 of 13 cases where it lowers a measured adhesion, and in 6 of 11 where it raises one (3 of 11 before we found values on oxides' faces unsound, and stopped counting them). With the guest kept on the wire's face those were 9 of 13 and 9 of 11. Most of the measurements are loose, and a bare face can be far more reactive than a real one.", "doubts": ["Some of these results are doubtful; see the notes after them."], "with_the_guest_on_the_face_of_the_wire": {"form": "in place of Si, in the outermost plane of the face of TiSi2", "r²SCAN": {"site_without_the_guest": {"neighbours": "3 Si at a mean 2.54 Å and 4 Ti at a mean 2.75 Å"}, "guest_to_neighbours_A": {"Si": [2.62, 2.63, 2.63, 2.63, 3.25], "Ti": [2.7, 2.86, 2.88, 2.89]}, "largest_move_of_the_host_A": 0.26, "guest_Bader_charge_e": 1.08, "change_in_work_function_eV": -0.02, "segregation_energy_eV": -0.76}, "change_in_work_of_separation_eV_per_guest": {"r²SCAN": -0.48, "PBEsol": -0.51, "RPBE": -0.44}}, "with_the_guest_on_the_face_of_the_other_material": {"form": "2.1 Å beyond the outermost plane of the face of TaN, with one Si site left empty on the other face", "r²SCAN": {"site_without_the_guest": {"neighbours": "3 Si at a mean 2.56 Å and 4 Ti at a mean 2.71 Å"}, "guest_to_neighbours_A": {"Ta": [2.7, 2.7, 2.7]}, "largest_move_of_the_host_A": 0.32, "change_in_work_function_eV": -0.34}}, "notes_on_the_results": {"doubts": ["In r²SCAN, on the faces, the cell without the guest is magnetic, which may be an artefact.", "The clean TiSi2 parts more easily within itself, so this isn't where the joint would break, and its own atoms may also gain by staying on the other face."]}}, "structure": {"about": "The lowest form at the interface, relaxed in r²SCAN, in Å, from the guest outwards. The interface is normal to z.", "cell": [[11.873, 4.132, 0.0], [2.315, 12.397, 0.0], [0.434, 0.321, 24.169]], "atoms": "Al 0.00 0.00 0.00; Si 0.89 -0.70 -2.25; Ti 2.27 -1.29 -0.17; Ta -1.09 0.53 2.33; Si 2.31 1.46 0.07; Ti -1.51 0.74 -2.19; Ti -2.66 -1.20 -0.12; Si -0.34 -2.91 -0.06; Ti -0.48 2.89 -0.18; Ta 1.82 0.25 2.29; Si -2.64 1.44 0.05; Ta 0.25 -2.05 2.26; Si 0.88 2.06 -2.17; Si -1.41 -2.00 -2.18; Ta 0.64 2.89 2.29; N 0.48 1.22 3.76; Ta -2.61 -1.94 2.40; Ti 3.24 0.74 -2.30; N -1.11 -1.16 3.78; Ti 0.88 -3.42 -2.27; N 1.77 -1.40 3.76; Si 1.89 4.03 0.05; Ta -2.28 3.09 2.27; Si 2.11 -3.94 -0.10; Si -1.61 3.49 -2.31; Si 3.30 -2.02 -2.32; Ti 0.87 0.73 -4.38; Ta 3.12 -2.38 2.29; Si -3.92 -0.67 -2.20; Ta -3.88 0.72 2.27; Si 4.56 0.09 -0.38; Si -1.54 -0.66 -4.35; N -2.40 1.45 3.78; Si -2.72 -4.01 0.10; Si 0.91 -2.03 -4.39; Si -3.85 2.12 -2.21; Ta 3.47 2.65 2.30; Si -5.04 -0.05 0.02; Si -1.48 2.11 -4.38; Si -2.77 4.30 0.05; N 3.37 0.99 3.73; Si 3.19 3.46 -2.19; Ta -1.30 -4.47 2.29; Ta 4.76 0.06 2.16; Ta -1.00 0.50 5.20; N 0.17 -3.78 3.75; Si 4.50 -2.86 0.09; Ti 4.56 2.77 -0.17; N -0.75 3.84 3.71; Ti 0.85 4.81 -2.30; Si 3.24 -0.67 -4.41; Ta 1.57 -4.78 2.26; Ta 1.88 0.28 5.19; Si -0.46 5.52 -0.39; Si -1.55 -4.82 -2.29; N -3.99 -0.95 3.77; Ti -3.85 -3.41 -2.20; Ti -0.49 -5.59 -0.15; Ta 0.27 -2.12 5.20; N 2.12 3.63 3.77; Si 0.81 3.42 -4.41; Ti -1.48 -3.39 -4.36; Si -5.03 -2.86 0.04; Ti -3.89 0.72 -4.36; Si 3.28 2.14 -4.40; N -2.72 -3.59 3.79; Ta -0.64 5.50 2.16; Ta 0.62 2.89 5.19; Si -3.82 -2.00 -4.34; Ta -2.61 -1.90 5.22; Ta -5.47 -1.64 2.26; N 4.64 -1.60 3.73; Ta 2.29 5.29 2.29; N 3.02 -4.00 3.79; Ta -4.23 -4.28 2.32; Ta -2.26 3.12 5.19; Si 5.69 2.08 -2.26; Ti 3.27 -3.45 -4.39; Ta 3.15 -2.33 5.20; Ta -3.88 0.71 5.21; Si 0.87 -4.81 -4.38; N -3.62 4.06 3.78; Ti -0.31 -1.32 -6.49; Si -0.36 1.41 -6.55; Ti -1.54 4.84 -4.44; N 0.50 1.22 6.64; Ta 3.50 2.67 5.19; Si 2.09 0.05 -6.50; Si -3.96 3.43 -4.38; N -1.11 -1.18 6.65; Ta -1.34 -4.51 5.20; N 1.77 -1.39 6.65; Si 4.09 5.70 0.08; Si -2.64 0.07 -6.50; Ta 4.76 0.06 5.17; N 5.00 3.38 3.76; Ta 1.54 -4.73 5.20; N -2.38 1.44 6.65; Ti 3.21 4.85 -4.35; Si 2.05 -2.74 -6.50; N -1.45 -6.17 3.71; Si 3.20 6.27 -2.22; Ti 2.06 2.79 -6.54; Ti -5.04 -5.48 -0.16; N 3.38 1.00 6.64; Si -2.71 -2.71 -6.47; N -5.62 -3.34 3.73; Si -3.89 -4.77 -4.39; Ta -0.64 5.50 5.16; Ta 5.19 5.03 2.30; Ti -2.71 2.78 -6.54; Si -3.88 -6.15 -2.34; N 0.16 -3.78 6.65; Si -0.28 -4.09 -6.48; Ti 5.57 4.85 -2.12; Si -1.45 -6.16 -4.39; N -0.76 3.84 6.63; Ta 2.24 5.28 5.19; Ta -5.50 -1.68 5.20; Si -0.29 4.15 -6.56; N -4.00 -0.96 6.66; N 2.12 3.62 6.64; Si 5.56 3.48 -4.33; Ta -4.23 -4.29 5.19; Si 4.41 1.39 -6.50; Ti 4.44 -1.37 -6.52; N 3.77 5.99 3.76; N -2.72 -3.57 6.65; Ta -1.00 0.49 8.08; Si -6.22 -4.83 -2.33; N 4.65 -1.60 6.63; N -4.33 -5.95 3.73; Ti -5.06 -1.34 -6.45; Ta 1.88 0.28 8.10; N 3.03 -4.00 6.65; Ti -6.24 -3.41 -4.40; Ta 0.27 -2.12 8.10; Si -5.12 1.41 -6.52; N -3.64 4.05 6.64; Ta 0.62 2.89 8.09; Si -0.22 0.04 -8.67; Ta -2.61 -1.90 8.10; Si 2.00 5.49 -6.49; Ta 5.12 5.06 5.20; Ti -2.68 -5.49 -6.48; Si 4.47 4.21 -6.47; Si 4.50 -4.11 -6.55; Ta -2.26 3.11 8.08; Ti 2.08 -1.35 -8.61; N 4.99 3.39 6.66; Ta 3.15 -2.33 8.10; Si -0.35 -2.74 -8.57; Si 2.07 1.37 -8.67; Ta -3.88 0.71 8.11; Ti -2.66 -1.34 -8.67; Ta -5.84 -6.67 2.31; N -1.46 -6.17 6.64; Si -5.03 -4.12 -6.50; Ti -0.29 2.79 -8.77; Si -2.72 1.38 -8.69; Ta 3.49 2.67 8.10; N -5.62 -3.34 6.64; Ta -1.34 -4.51 8.12; Ta 4.76 0.07 8.09; Si 5.63 6.22 -4.34; Ti 6.70 6.72 -0.12; Ta 1.54 -4.72 8.10; N 6.63 5.80 3.79; N 0.49 1.23 9.53; Si 5.51 7.59 -2.21; N -1.11 -1.20 9.50; N 3.74 6.01 6.65; Si 4.51 0.05 -8.60; Si 2.07 -4.06 -8.65; Ta -0.64 5.51 8.08; N 1.78 -1.38 9.55; Si -6.20 -6.19 -4.41; Si -2.69 -4.06 -8.55; Si 2.09 4.16 -8.71; N -4.34 -5.95 6.63; N -2.38 1.44 9.52; Ta 2.23 5.29 8.10; Si -4.99 0.02 -8.59; Ta -5.50 -1.68 8.12; Si -2.68 4.19 -8.69; Ti -6.26 -7.56 -2.21; Ti 4.43 2.82 -8.58; Ta -4.23 -4.28 8.09; Si 4.38 -2.75 -8.68; N 3.38 1.00 9.53; Ti -0.27 -5.51 -8.58; Si -0.42 5.56 -8.62; Ta -5.84 -6.67 5.19; N -0.78 3.84 9.51; Si -5.02 -2.75 -8.55; N 0.16 -3.78 9.58; Ta 6.74 7.49 2.40; N 2.09 3.62 9.53; N -4.01 -0.95 9.56; Ti 4.40 6.91 -6.51; Ti -5.11 2.78 -8.76; N -2.72 -3.56 9.55; N 4.63 -1.60 9.50; Si -5.09 -6.89 -6.55; N 3.07 -4.01 9.53; Ta 5.11 5.06 8.11; Si 0.86 -0.86 -10.80; Ti -1.36 0.92 -10.76; N -3.63 4.06 9.50; Ta -1.02 0.44 10.91; N 6.61 5.78 6.66; Si 1.21 2.04 -10.93; Si 4.38 5.55 -8.68; Ta 1.86 0.35 11.04; Ta 0.31 -2.08 11.01; Si -1.53 -1.89 -10.98; Ti 3.42 0.80 -10.73; Ti 0.69 -3.53 -10.71; N 4.98 3.38 9.57; Ta 6.73 7.46 5.22; Ta 0.53 2.92 10.99; Si 3.30 -1.86 -10.78; Ta -2.63 -1.89 10.97; Ti -5.06 -5.49 -8.69; N -1.46 -6.17 9.56; N -5.62 -3.34 9.55; Si -3.81 -0.78 -10.92; Si -1.55 3.57 -10.92; Ta -2.27 3.11 11.02; Si -1.59 -4.85 -10.50; Ta -3.87 0.75 11.03; Si -3.82 2.01 -10.90; Ta 3.19 -2.38 11.03; Ti 0.72 4.90 -10.72; Ta 3.43 2.65 11.01; N 3.73 6.03 9.52; Ti -3.85 -3.41 -10.73; Ta 4.72 0.02 11.00; Ta -5.84 -6.67 8.07; Si 3.50 3.54 -10.92; N -4.32 -5.95 9.49; Ta -1.35 -4.50 11.12; Ta 1.59 -4.71 11.00; Si 5.74 2.16 -10.50; Si 2.95 -4.63 -10.96; Ta -0.66 5.48 11.01; Ta 2.26 5.31 10.99; Ta -4.23 -4.28 10.97; Ta -5.50 -1.68 11.13; Si 3.07 6.10 -10.93; Ta 6.73 7.45 8.10; N 6.61 5.77 9.54; Ti 5.76 4.84 -10.70; Si -3.90 -6.03 -10.95; Ta 5.08 5.05 11.00; Si -6.19 -4.92 -10.98; Ta -5.83 -6.64 10.89; Ti -6.33 -7.75 -10.77; Ta 6.81 7.43 11.00"}, "notes_on_the_results": {"doubts": ["In r²SCAN, at the interface, the cell without the guest is magnetic, which may be an artefact."]}, "run_times": ["relaxations with the learned potential PET-MAD, which propose the guest's sites, 3 runs (96 to 259 atoms): 78 to 817 s each on 16 vCPUs (AMD EPYC, Intel Xeon).", "r²SCAN relaxation, 3 runs (96 atoms): 68 to 73 s each on 8 vCPUs (AMD EPYC).", "r²SCAN single point, with a search for lower electronic states, in the DFT code, 2 runs (96 atoms): 318 to 592 s each on 8 vCPUs (AMD EPYC).", "PBEsol stresses of the perfect crystal, for its lattice, in the DFT code (6 atoms): 76 s on 16 vCPUs (AMD EPYC).", "PBEsol single point, with a search for lower electronic states, in the DFT code, 2 runs (96 atoms): 182 to 251 s each on 8 vCPUs (AMD EPYC).", "RPBE stresses of the perfect crystal, for its lattice, in the DFT code (6 atoms): 59 s on 16 vCPUs (AMD EPYC).", "RPBE single point, with a search for lower electronic states, in the DFT code, 2 runs (96 atoms): 148 to 247 s each on 8 vCPUs (AMD EPYC, AMD EPYC 9755).", "r²SCAN relaxation, 2 runs (259 atoms): 25 to 37 s each on one H200.", "r²SCAN relaxation, 19 runs (259 atoms): 680 to 2,228 s each on 16 vCPUs (AMD EPYC, AMD EPYC 9755, Intel Xeon).", "r²SCAN single point, with a search for lower electronic states, in the DFT code, 2 runs (259 atoms): 188 to 469 s each on one H200.", "r²SCAN single point, with a search for lower electronic states, in the DFT code, 10 runs (259 atoms): 180 to 530 s each on one H100.", "PBEsol single point, with a search for lower electronic states, in the DFT code, 4 runs (259 atoms): 70 to 120 s each on one H100.", "PBEsol single point, with a search for lower electronic states, in the DFT code, 2 runs (259 atoms): 68 to 94 s each on one H200.", "RPBE single point, with a search for lower electronic states, in the DFT code, 4 runs (259 atoms): 122 to 161 s each on one H100.", "RPBE single point, with a search for lower electronic states, in the DFT code, 2 runs (259 atoms): 87 to 153 s each on one H200.", "r²SCAN relaxation, 12 runs (259 atoms): 33 to 86 s each on one H100."]}